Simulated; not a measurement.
{"material": "amorphous SiO₂/largely crystalline HfO₂ with an oxide layer of 50% Be and 50% Sn", "family": "dipole layers between amorphous silica and largely crystalline hafnia", "design": {"dopant": "Sn", "codopant": "Be", "share": 50}, "added_cations_1e14_per_cm2": {"Be": 3.63, "Sn": 3.63}, "method": "Learned potentials made this structure. NEP89 quenched the two films, and PET-MAD relaxed them, and then, with every mass set to 25 u, melted the middle of the stack at 5000 K, held it at 3200 K for 4.5 ps, cooled it to 1400 K in 9 ps and then to 100 K, and relaxed it. r²SCAN at 500 eV (PAW, Γ point, dipole correction) then relaxed it for up to 12 steps, towards 0.12 eV/Å. Atoms tagged 0 stayed where the potentials put them, and those tagged 2 moved as one body. The undoped stacks' and crystalline oxides' values were calculated beforehand in the DFT code, with the same PAW files. A threshold shift is the vacuum step of a blank, which is the same stack with a layer of HfO₂, less this stack's.", "check_against_measurements": "This method missed its check: for six elements, differences between mean shifts were 0.32 V off, where 0.25 was allowed and predicting no change gives 0.44. That supports a large change's direction, and not its size. The other quantities are unchecked. No measured shift was compared for Be. No measured shift was compared for Sn.", "limits": "There is no silicon channel, gate metal or fixed charge, and the layer was put at the interface by hand. The potentials have no explicit long-range electrostatics. PET-MAD's energies favour large dipoles more than r²SCAN's do, so it probably exaggerates differences between layers. The slab's free faces can set its gap. The melt's height is fixed by an assumed volume for each oxide, which the added thickness mostly repeats.", "note": "This is one small glass. Its step scatters from glass to glass by 0.6 to 1.2 V, depending on the layer, so only the mean of many is a prediction. A state's shares are as the DFT code divides it among the atoms, and another division would give other shares.", "zero_of_the_shifts": "The blank only adds HfO₂ to HfO₂, which should shift nothing, yet its vacuum step lies 0.26 ± 0.05 V from that of the stack with no layer, for an unknown cause. So the zero of these shifts is unsure by about that much, and those from the blank were mostly more negative than the measured ones.", "threshold_shift_of_all_cells_V": {"mean": -0.002, "standard_error": 0.074, "cells": 120, "mean_from_the_stack_with_no_layer": 0.257}, "r2SCAN": {"vacuum_step_hafnia_less_silica_eV": -1.108, "slab_gap_eV": 3.05, "highest_filled_state_shares": {"Si": 0.0, "O": 0.95, "Hf": 0.05, "Be": 0.0, "Sn": 0.0}, "lowest_empty_state_shares": {"Si": 0.02, "O": 0.52, "Hf": 0.07, "Be": 0.01, "Sn": 0.38}, "threshold_shift_V": -0.508, "largest_force_left_eV_per_angstrom": 0.717, "dopants": {"Be": {"effective_coordination_number": 3.14, "oxygen_bond_angstrom": 1.577, "share_of_its_oxygens_on_Si": 0.31, "share_of_its_oxygens_on_Hf": 0.77}, "Sn": {"effective_coordination_number": 4.93, "oxygen_bond_angstrom": 2.028, "share_of_its_oxygens_on_Si": 0.16, "share_of_its_oxygens_on_Hf": 0.79}}, "Si_O_Si_bridges": 44, "oxygens_on_one_Si": 8, "O_O_bonds": 0}, "structure_from_the_learned_potentials": {"cell_angstrom": [10.5, 10.5, 28.0], "elements": "Si O Si O O O O O O Si O O O O Si Si O Si O Si O O O O Si O Si Si O O Si O O Si Si Si O O O Si O Si O O O Si Si Si Si O O O O O O O O O O O Si Si O O Si O O Si O O O O Hf O O O O O O O O O O O Hf Hf Hf O Hf O O O O O Hf Hf O O Hf O Hf O O O Hf O O O O Hf Hf O O Hf O O O O Hf Hf O O Hf Hf O O Hf O O Hf O O O Hf Hf O O O Hf O Hf O Hf O O Be O O O Be O O Sn Sn O O Be O O O Sn Sn Be O", "tags": "11101010110010101110000110000110000010011010110111100110111000100001110011112122211211121222111221212222121122212221211121121112211112211221222211111111111111111111", "positions_angstrom": [[4.869, 9.461, 11.082], [10.315, 1.234, 10.218], [2.45, 8.19, 12.704], [9.895, 1.526, 5.96], [8.658, 1.727, 14.803], [2.95, 8.216, 5.237], [3.873, 8.601, 11.999], [3.954, 6.67, 8.662], [8.675, 2.275, 12.202], [9.758, 1.119, 11.767], [7.539, 0.433, 5.191], [5.524, 9.154, 5.162], [2.789, 7.228, 13.946], [8.316, 4.594, 7.603], [7.806, 9.401, 11.136], [4.426, 3.384, 8.485], [1.806, 9.55, 13.273], [6.978, 5.306, 8.314], [4.712, 9.072, 15.762], [0.412, 2.685, 6.502], [1.203, 8.597, 7.149], [1.874, 0.763, 8.127], [1.94, 2.366, 6.086], [6.352, 6.818, 7.906], [8.226, 6.253, 11.029], [10.326, 4.081, 5.937], [7.068, 9.426, 5.632], [8.041, 10.284, 8.232], [0.317, 2.795, 8.131], [5.303, 8.62, 9.766], [1.332, 0.421, 13.989], [9.375, 7.399, 7.183], [2.1, 6.208, 6.732], [9.219, 7.242, 5.565], [4.06, 9.236, 5.892], [2.875, 1.327, 6.937], [0.468, 1.186, 12.831], [3.12, 4.274, 8.157], [8.546, 5.795, 5.24], [8.226, 2.781, 13.707], [6.343, 9.5, 11.936], [1.636, 7.568, 5.959], [8.096, 7.868, 10.883], [5.764, 4.244, 8.132], [7.513, 5.502, 9.804], [3.681, 1.983, 10.908], [8.265, 1.59, 6.068], [5.075, 7.779, 8.385], [0.62, 6.857, 10.383], [4.636, 2.922, 10.004], [7.592, 10.201, 9.752], [0.289, 7.352, 5.032], [3.415, 0.221, 5.893], [9.464, 3.526, 17.37], [1.507, 7.455, 11.605], [9.588, 9.929, 7.896], [9.858, 6.018, 10.998], [4.244, 0.432, 10.821], [8.968, 10.181, 11.933], [7.849, 1.303, 7.647], [10.303, 8.498, 7.946], [2.657, 5.803, 8.206], [1.521, 5.96, 9.37], [7.112, 9.356, 7.264], [8.732, 4.411, 6.059], [4.313, 8.902, 7.443], [8.168, 8.371, 5.031], [1.021, 1.73, 9.197], [2.182, 2.148, 10.272], [0.044, 8.093, 9.489], [4.19, 2.051, 7.583], [7.878, 3.098, 5.566], [4.146, 9.918, 17.581], [5.014, 6.47, 17.107], [4.939, 5.189, 14.902], [8.877, 6.747, 14.244], [0.716, 4.18, 22.968], [4.132, 5.878, 19.387], [4.218, 4.18, 22.968], [0.717, 9.429, 22.969], [9.469, 1.771, 20.959], [4.192, 0.716, 19.287], [5.372, 0.603, 13.682], [7.717, 9.428, 22.968], [0.771, 9.754, 17.547], [6.953, 5.536, 14.176], [5.783, 7.101, 18.903], [4.219, 9.429, 22.968], [2.55, 7.141, 18.764], [5.968, 9.746, 21.149], [5.966, 1.773, 20.959], [9.469, 9.746, 21.148], [0.737, 0.55, 19.179], [6.946, 8.454, 18.097], [0.71, 4.627, 17.536], [2.467, 8.278, 22.539], [4.214, 6.989, 22.906], [0.948, 5.816, 19.299], [9.468, 3.029, 22.541], [9.49, 0.793, 17.211], [4.218, 5.614, 21.438], [7.72, 4.18, 22.969], [7.72, 6.987, 22.909], [4.219, 1.739, 22.915], [7.866, 4.635, 17.846], [2.467, 4.498, 21.15], [4.208, 8.488, 18.985], [7.685, 9.601, 15.417], [9.468, 4.493, 21.146], [5.968, 3.029, 22.542], [9.468, 8.278, 22.54], [7.815, 0.544, 19.254], [0.718, 6.987, 22.912], [4.219, 0.367, 21.443], [2.462, 7.024, 20.955], [4.056, 3.176, 18.62], [0.718, 1.738, 22.914], [2.454, 8.6, 17.158], [7.735, 10.058, 17.405], [4.241, 7.082, 15.283], [2.47, 1.776, 20.96], [5.923, 0.626, 17.343], [9.484, 2.04, 18.871], [2.468, 3.031, 22.543], [4.049, 2.79, 15.822], [0.702, 8.247, 18.937], [2.363, 2.045, 18.824], [5.969, 4.496, 21.15], [5.969, 7.022, 20.957], [5.891, 2.084, 18.814], [7.304, 5.794, 19.33], [0.707, 3.171, 19.183], [7.717, 3.04, 19.177], [7.719, 0.364, 21.441], [0.717, 5.616, 21.439], [9.539, 8.807, 16.998], [6.145, 3.676, 17.358], [7.718, 1.737, 22.911], [0.719, 0.366, 21.442], [2.518, 1.359, 14.55], [7.72, 5.613, 21.439], [9.471, 7.022, 20.957], [5.968, 8.279, 22.538], [2.469, 9.75, 21.151], [7.372, 5.761, 12.28], [10.224, 6.996, 19.216], [1.814, 3.019, 16.936], [2.567, 0.684, 17.217], [3.733, 2.635, 12.375], [9.734, 5.406, 14.441], [2.575, 5.644, 17.156], [5.902, 7.448, 14.138], [4.315, 4.478, 17.009], [9.167, 7.071, 16.195], [8.826, 4.259, 14.022], [9.478, 6.202, 18.011], [9.623, 0.936, 15.626], [7.535, 5.801, 16.182], [0.402, 0.097, 15.301], [0.085, 5.567, 15.722], [6.129, 9.457, 14.312], [4.726, 2.384, 14.026], [2.619, 2.002, 15.996], [6.608, 3.286, 13.821]]}, "structure_after_r2SCAN": {"cell_angstrom": [10.5, 10.5, 28.0], "elements": "Si O Si O O O O O O Si O O O O Si Si O Si O Si O O O O Si O Si Si O O Si O O Si Si Si O O O Si O Si O O O Si Si Si Si O O O O O O O O O O O Si Si O O Si O O Si O O O O Hf O O O O O O O O O O O Hf Hf Hf O Hf O O O O O Hf Hf O O Hf O Hf O O O Hf O O O O Hf Hf O O Hf O O O O Hf Hf O O Hf Hf O O Hf O O Hf O O O Hf Hf O O O Hf O Hf O Hf O O Be O O O Be O O Sn Sn O O Be O O O Sn Sn Be O", "tags": "11101010110010101110000110000110000010011010110111100110111000100001110011112122211211121222111221212222121122212221211121121112211112211221222211111111111111111111", "positions_angstrom": [[4.84, 9.451, 11.082], [10.392, 1.057, 10.15], [2.538, 7.973, 12.711], [9.895, 1.526, 5.96], [8.791, 1.479, 14.673], [2.95, 8.216, 5.237], [3.952, 8.544, 12.08], [3.954, 6.67, 8.662], [8.811, 2.056, 12.068], [9.85, 0.87, 11.683], [7.539, 0.433, 5.191], [5.524, 9.154, 5.162], [2.895, 6.797, 13.765], [8.316, 4.594, 7.603], [7.751, 9.353, 11.112], [4.426, 3.384, 8.485], [1.873, 9.206, 13.475], [6.965, 5.311, 8.266], [4.538, 8.626, 15.626], [0.412, 2.685, 6.502], [1.203, 8.597, 7.149], [1.874, 0.763, 8.127], [1.94, 2.366, 6.086], [6.334, 6.822, 7.863], [8.264, 6.232, 10.926], [10.326, 4.081, 5.937], [7.068, 9.426, 5.632], [8.041, 10.284, 8.232], [0.317, 2.795, 8.131], [5.28, 8.612, 9.769], [1.268, 0.098, 14.036], [9.375, 7.399, 7.183], [2.1, 6.208, 6.732], [9.219, 7.242, 5.565], [4.06, 9.236, 5.892], [2.875, 1.327, 6.937], [0.541, 0.8, 12.75], [3.12, 4.274, 8.157], [8.546, 5.795, 5.24], [8.421, 2.536, 13.579], [6.306, 9.565, 11.941], [1.636, 7.568, 5.959], [7.96, 7.816, 10.825], [5.764, 4.244, 8.132], [7.537, 5.504, 9.721], [3.667, 1.975, 10.927], [8.265, 1.59, 6.068], [5.07, 7.778, 8.379], [0.649, 6.865, 10.341], [4.641, 2.884, 9.998], [7.565, 10.194, 9.744], [0.289, 7.352, 5.032], [3.415, 0.221, 5.893], [9.29, 3.037, 17.316], [1.595, 7.423, 11.516], [9.588, 9.929, 7.896], [9.884, 6.052, 10.942], [4.158, 0.39, 10.813], [9.018, 9.972, 11.866], [7.849, 1.303, 7.647], [10.303, 8.498, 7.946], [2.657, 5.803, 8.206], [1.499, 5.944, 9.325], [7.112, 9.356, 7.264], [8.732, 4.411, 6.059], [4.313, 8.902, 7.443], [8.168, 8.371, 5.031], [1.039, 1.722, 9.186], [2.177, 2.187, 10.268], [0.053, 8.116, 9.488], [4.19, 2.051, 7.583], [7.878, 3.098, 5.566], [3.941, 9.425, 17.468], [4.875, 5.874, 16.883], [5.079, 4.759, 14.231], [8.947, 6.452, 14.259], [0.537, 3.62, 22.881], [4.012, 5.284, 19.224], [4.039, 3.621, 22.881], [0.538, 8.87, 22.882], [9.29, 1.211, 20.872], [4.016, 0.113, 19.222], [5.232, 0.632, 14.008], [7.539, 8.868, 22.881], [0.578, 9.303, 17.431], [7.134, 5.224, 13.964], [5.632, 6.593, 18.767], [4.04, 8.869, 22.881], [2.291, 6.722, 18.704], [5.79, 9.186, 21.062], [5.787, 1.213, 20.872], [9.29, 9.186, 21.061], [0.549, 0.02, 19.098], [6.809, 7.817, 17.783], [0.506, 4.16, 17.553], [2.288, 7.719, 22.452], [4.036, 6.429, 22.819], [0.724, 5.322, 19.289], [9.29, 2.469, 22.454], [9.274, 0.329, 17.132], [4.039, 5.054, 21.351], [7.541, 3.62, 22.882], [7.541, 6.428, 22.822], [4.04, 1.179, 22.828], [7.64, 4.086, 17.747], [2.289, 3.938, 21.063], [4.059, 7.914, 18.842], [7.54, 9.512, 15.302], [9.29, 3.933, 21.059], [5.789, 2.469, 22.455], [9.29, 7.718, 22.452], [7.588, -0.002, 19.171], [0.539, 6.427, 22.825], [4.04, -0.193, 21.356], [2.283, 6.465, 20.868], [3.88, 2.577, 18.756], [0.54, 1.178, 22.827], [2.239, 8.174, 17.14], [7.561, 9.555, 17.312], [4.419, 6.557, 14.98], [2.291, 1.216, 20.873], [5.729, 0.102, 17.273], [9.308, 1.543, 18.802], [2.289, 2.471, 22.456], [3.835, 2.787, 15.749], [0.462, 7.733, 18.837], [2.161, 1.491, 18.773], [5.79, 3.937, 21.063], [5.79, 6.462, 20.87], [5.735, 1.512, 18.766], [7.093, 5.25, 19.231], [0.507, 2.64, 19.168], [7.546, 2.506, 19.11], [7.54, -0.196, 21.354], [0.539, 5.056, 21.352], [9.353, 8.364, 16.875], [5.876, 3.179, 17.403], [7.539, 1.178, 22.824], [0.541, -0.194, 21.355], [2.317, 1.151, 14.577], [7.541, 5.053, 21.352], [9.292, 6.462, 20.87], [5.789, 7.719, 22.451], [2.29, 9.19, 21.064], [7.489, 5.592, 12.136], [10.009, 6.485, 19.205], [1.719, 2.617, 17.004], [2.422, 0.232, 17.139], [3.762, 2.567, 12.409], [9.851, 5.141, 14.391], [2.326, 5.225, 17.264], [6.044, 7.227, 14.072], [4.016, 4.069, 17.394], [9.03, 6.561, 16.241], [9.049, 4.011, 13.805], [9.26, 5.686, 18.021], [9.449, 0.462, 15.548], [7.458, 5.263, 16.054], [0.264, -0.333, 15.268], [0.039, 5.176, 15.768], [5.916, 9.342, 14.285], [4.872, 2.609, 14.033], [2.545, 1.822, 15.908], [6.842, 3.057, 13.675]]}, "run_times": ["melt and quench of 2 cells with the learned potential PET-MAD, 64 runs (164 atoms): 2,167 to 7,486 s each on 4 vCPUs (AMD EPYC, Intel Xeon).", "r²SCAN relaxation, 128 runs (164 atoms): 135 to 988 s each on 16 vCPUs (AMD EPYC, Intel Xeon).", "HSE06 single point, 4 runs (164 atoms): 730 to 1,393 s each on 16 vCPUs (AMD EPYC, Intel Xeon)."]}